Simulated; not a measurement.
{"formula": "Ca3Zn2Ga3", "space_group": "Cmcm", "property": "Bader charges", "method": {"name": "r²SCAN, with Bader's analysis of the density", "program": "our DFT code", "known_error": "In our tests on over 100 crystals, our DFT code's and VASP's mean charges of an element differed by 0.01 e in the median, and by about 0.3 e at most, in perchlorates, where our DFT code's match a calculation with all the electrons."}, "notes": ["Sites are numbered by element in the order of the structure's list, and are given only where an element's atoms differ by 0.05 e or more.", "A Bader charge is not an oxidation state: in a salt it's usually smaller, and in an alloy it also counts how the atoms share the space.", "Our own script averages the atoms' charges, and gives any maximum of the density on a bond between two like atoms of a non-metal or metalloid to those atoms.", "Electrons between the atoms, as in an electride, count as an atom's unless the density has a maximum there."], "structure": {"cell": {"a": 4.419, "b": 10.749, "c": 14.859}, "sites": [["Ca", "4c", 0, 0.1231, 0.25], ["Ca", "8f", 0, 0.4062, 0.1078], ["Zn", "8f", 0, 0.2977, 0.5972], ["Ga", "4c", 0, 0.8294, 0.25], ["Ga", "8f", 0, 0.1121, 0.038]], "relaxed_in": "r²SCAN", "starting_structure": "a calculated one from the Alexandria database"}, "values": {"mean_charges_e": {"Ca": 1.34, "Zn": -0.57, "Ga": -0.97}, "charges_of_unlike_sites_e": {"Ga1": -1.41, "Ga2": -0.74}, "mean_basin_volumes_Å3": {"Ca": 15.0, "Zn": 22.6, "Ga": 28.7}}, "ground_state": {"method": "r²SCAN", "program": "our DFT code", "energy_above_hull_meV_per_atom": 22, "magnetic_order": "none"}, "run_times": {"this_property": ["Our DFT code, r²SCAN single point with Bader charges (16 atoms, 288 k-points): 27 s on 16 vCPUs (AMD EPYC)."]}}